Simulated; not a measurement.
{"formula": "Ta4CuGaC2", "space_group": "P-6m2", "property": "optical response and colour of a metal", "method": {"name": "r²SCAN", "program": "dft", "known_error": "In our tests on 21 metals, its reflectance near 633 nm missed the measured one by 4 percentage points in the median, but by 19 to 28 in copper, TiN and AuAl₂, and in an earlier test by 38 in VN."}, "notes": ["The spectrum is that of independent particles, without local fields or spin–orbit coupling. The free electrons' damping isn't calculated, but taken as 0.1 eV. The transitions between bands are smeared by 0.1 eV, and their lifetimes, which would smooth peaks and dips, are left out.", "A reflectance is a flat surface's at normal incidence, and the colour is that of its mirror reflection in daylight. They and ε are means over polarisations. The film is free-standing and has that mean ε, and the sunlight is AM1.5G. The sphere is far smaller than the wavelength, and a value for a range is a mean over photon energy. The dip is the lowest clear local minimum from 390 to 750 nm, and its place is only rough.", "The lowest plasmon is taken as the first energy at which ε₁ rises through zero with an ε₂ under 2, or under 5 if that zero is sharp. The strongest peak of energy loss can lie far higher. Over 8 eV ε₁ often grazes zero, so the plasmon can be many eV wide, and another zero could have counted. Its energy hasn't been tested against measurement."], "values": {"unscreened_plasma_energy_of_free_electrons_eV": 3.14, "least_unscreened_plasma_energy_over_polarisations_eV": 2.44, "polarisation_of_plasmon_and_onset": "across c", "lowest_plasmon_eV": 20.19, "interband_onset_eV": null, "reflectance_percent": {"450 nm": 43, "550 nm": 47, "633 nm": 55, "650 nm": 55}, "permittivity_at_633_nm": {"ε1": -1.8, "ε2": 21}, "dip_in_reflectance": {"wavelength_nm": 440, "reflectance_percent": 43}, "interband_ε2": {"0.5 eV": 28, "0.75 eV": 39, "1 eV": 59, "1.25 eV": 46, "1.5 eV": 34, "2 eV": 20, "3 eV": 17, "5 eV": 9.1}, "plasmonic_quality_−ε1/ε2_at_633_nm": 0.09, "colour_CIELAB": {"L*": 76, "a*": 4, "b*": 5, "C*": 6}, "sunlight_absorbed_by_an_opaque_piece_percent": 43, "daylight_through_a_10_nm_film_percent": 27, "width_of_hyperbolic_range_eV": 0.0, "absorption_of_a_small_sphere_in_water_um2_per_um3": {"400 to 700 nm": 13, "700 to 1350 nm": 3.9}, "mean_interband_ε2_from_800_to_2500_nm": 43}, "structure": {"cell": {"a": 3.112, "c": 13.302}, "sites": [["Ta", "2g", 0, 0, 0.3375], ["Ta", "2h", "1/3", "2/3", 0.1538], ["Cu", "1a", 0, 0, 0], ["Ga", "1d", "1/3", "2/3", 0.5], ["C", "2i", "2/3", "1/3", 0.2441]], "relaxed_in": "r²SCAN", "starting_structure": "a calculated one from the Open Quantum Materials Database"}, "ground_state": {"method": "r²SCAN", "program": "dft", "energy_above_hull_meV_per_atom": 114, "magnetic_order": "none"}, "notes_on_the_results": {"notes": ["The free electrons' plasma energy is 3.14 eV (3.4 across c and 2.4 along c). The plasmon is given for light polarised across c, where the crystal conducts best. That polarisation's ε₁ first rises through zero at 0.43 eV, but with an ε₂ of 33 that is too damped to count as a plasmon. The lowest zero that is sharp, or has little loss, is the plasmon at 20.19 eV.", "Up to 8 eV, the mean ε₂ of the transitions between bands has local peaks of 58 at 1.0 eV, 18 at 3.1 eV and 10 at 5.6 eV. For light polarised across c, the ε₂ of the transitions between bands is already over 1 at 0.3 eV, the lowest energy that is looked at, so no onset is given. A clear window, in which it stays under 1 just above the plasmon, is looked for only where the plasmon lies under 5 eV.", "At 633 nm, by axis, ε is −3.0 + 24i across c and 0.62 + 14i along c. Depending on the polarisation, it reflects 59% across c and 47% along c, a contrast of 12 points.", "The absorption of a small sphere of it in water has no strong, clear peak between 0.5 and 5 eV, but rises to 54 μm² per μm³ by 5 eV. The sphere's plasmon needs ε₁ near −3.5 and a small ε₂.", "From 5.60 eV to 6.58 eV, ε₁ is negative for one polarisation and positive for another, and that is the widest of several such stretches. But to count as hyperbolic it has to be larger in size than ε₂ in both, and no such range is 0.05 eV wide. Within that stretch it comes nearest at 5.96 eV, where ε is −1.5 + 9.5i across c and 2.6 + 9.7i along c."]}, "run_times": {"this_property": ["r²SCAN single point with independent-particle optics (8 atoms, 784 k-points, 104 bands, k·p interpolation between the k-points): 72 s on 4 vCPUs (AMD EPYC)."]}}